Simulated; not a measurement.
{"step": "SiF4* → SiF3* + F*", "face": "tetragonal MoSi₂(112)", "about": "Part of a network of reactions for the thermal atomic layer deposition of MoSi2 on itself. The slab was cut from the crystal at rev-vdW-DF2's lattice (a = 3.215, c = 7.867 Å), and is 8.3 Å thick, with its lowest 57% of atoms held and Si outermost. In rev-vdW-DF2 it had the lowest surface energy of 19 endings of 9 low-index faces that aren't polar, each in its smallest cell, at chemical potentials midway between those of the film's equilibria with its two neighbouring solids. In rev-vdW-DF2's tests of this slab with Cl, CO and an adatom, a finer k-mesh than the energies' moved an energy of adsorption by up to 0.02 eV (1.8%), a wider cell (where the site was the same) by 0.03 eV (2.3%), and more held layers by 0.09 eV (7.4%), where the percentages are of those energies' mean size. Its outer atoms shift off their symmetric places, in patterns that lie within 0.02 eV a cell of one another. The film is taken to be this form of the crystal, though it may grow in another, or be amorphous.", "method": "Plane-wave PAW DFT in our DFT code. rev-vdW-DF2 made the structures and vibrations, from starts that learned potentials proposed, and r²SCAN+rVV10, optB88-vdW and RPBE are single points on those structures. optB88-vdW is close kin to rev-vdW-DF2, so their agreement shows little, and RPBE has no dispersion, so it binds large fragments too weakly. A star marks what is adsorbed. Each fragment is alone in its cell on a clean face, where a film that grows is crowded and rough. Energies are electronic, with no zero-point energy unless they say so. The slab is Mo24Si60, with its lowest 48 atoms held, in a cell of 1.24 nm² by 27.5 Å, with a dipole correction. Its k-mesh is 2×2 shifted for structures and 3×3 for energies, which are extrapolated from a Gaussian smearing of 0.2 eV. Each energy had a search for lower electronic states. rev-vdW-DF2's also tested for a magnet, and the other methods have spin only where it found one. Wavenumbers are with the slab held still, so by the reduced mass the stretch of a bond to one of its atoms is too low, by up to about half where that atom is much the lighter. Reactants and products are each at their lowest found, and apart, from runs that aren't among those timed here. For a metal complex that any cycle doses, a whole silane, H2, O2, O3 and N2O, that is only among the forms in which it lands from the gas. Free molecules and solids were relaxed in rev-vdW-DF2 too, in cells and meshes of their own, and each method has one cutoff for them and the slab. Atoms count as bonded within 1.22 times the sum of their covalent radii plus 0.1 Å, and hollows of different stacking aren't told apart.", "search": "The learned potential PET-MAD began 18 scans and 40 guesses with the bonds half made, and refined the lowest, which it also tried at 24 other places. Another learned potential climbed from 32 copies of the lowest tops. DFT tried 4 of the lowest paths, and a lower one may exist. Moves between sites and conformers are taken to be faster than the step. One calculator jumped between all these structures, which is the likely cause of any warning on its trajectory's energy.", "known_errors": ["Against 15 barriers of small molecules on Ru, Rh, Ir and NiAl, derived from measurements (three are those of functionals that match molecular beams, one of them RPBE), the mean absolute error was 0.41 eV (46% of the mean size) in rev-vdW-DF2, 0.50 (55%) in r²SCAN+rVV10, 0.35 (39%) in optB88-vdW and 0.16 (18%) in RPBE. On average rev-vdW-DF2 put the 7 from the gas 0.56 eV (77%) too low, the 5 splittings on the surface 0.29 eV (31%) too low and the 3 recombinations 0.28 eV (22%) too high. In rev-vdW-DF2, 29 differences between them of over 0.2 eV (0.87 on average) were 58% off, and 86% had the right sign. So rev-vdW-DF2 missed our pass mark (0.2 eV and 25%, with differences under 50% off and 85% right in sign). RPBE met it. Trends between faces are barely tested. No measured case had a halogen, a precursor or a large ligand, or was on Mo or a silicide.", "A random 162 steps were searched again on PET-MAD alone, about three times as hard and from another seed. In rev-vdW-DF2 its top was over 0.1 eV lower (about 14% of a typical barrier) in 24, and that much higher in 11. Only 10 of the lower ones were converged saddles that lead to the products, and those were at most 0.5 eV lower.", "As a test of the program alone, VASP made r²SCAN+rVV10 single points on the same structures for 1099 steps of smaller fragments without spin. Its barriers differed from our DFT code's by a mean 0.004 eV (0.6% of their mean size), and by at most 0.03."], "outcome": "The top is a saddle that was converged on DFT's forces, with a negative curvature along its mode. DFT relaxations from its two sides gave the structures before and after it. Those could stop at 0.05 eV/Å, so either may be a shelf and no true minimum. It's the highest point of a path of several stages, not all of which DFT followed.", "top_above_the_reactants_eV": {"rev-vdW-DF2": 0.83, "r²SCAN+rVV10": 0.91, "optB88-vdW": 0.8, "RPBE": 1.16, "range": "0.36 eV, 39% of their mean size (0.11 eV without RPBE)"}, "top_above_the_free_molecule_eV": {"rev-vdW-DF2": 0.61, "r²SCAN+rVV10": 0.65, "optB88-vdW": 0.51, "RPBE": 1.23, "range": "0.72 eV, 96% of their mean size (0.14 eV without RPBE)", "signs": "agree"}, "reaction_energy_eV": {"rev-vdW-DF2": -0.97, "r²SCAN+rVV10": -1.02, "optB88-vdW": -0.98, "RPBE": -0.93, "range": "0.09 eV, 9% of their mean size (0.05 eV without RPBE)", "signs": "agree"}, "rates": {"about": "By transition-state theory, at kT/h over the highest in free energy of the top and the two sides, with no tunnelling, diffusion or count of equivalent paths. Where two fragments meet, a constant is per site, and is to be multiplied by both coverages. The adsorbate's atoms vibrate harmonically on a rigid slab, with imaginary modes and those under 50 cm⁻¹ raised to that, which understates the entropy of what is loosely bound.", "°C": [200, 300, 400], "forward": {"rev-vdW-DF2_zero_point_change_to_the_top_eV": -0.05, "rev-vdW-DF2_prefactor_over_the_top_at_300_°C_per_s": "2.4e+11", "log10_rate_constant_per_s": {"rev-vdW-DF2": [3.0, 4.5, 5.5], "r²SCAN+rVV10": [2.1, 3.8, 4.9], "optB88-vdW": [3.3, 4.7, 5.7], "RPBE": [-0.5, 1.6, 3.1], "range": [3.8, 3.1, 2.6], "range_without_RPBE": [1.2, 0.9, 0.8]}}, "backward": {"rev-vdW-DF2_zero_point_change_to_the_top_eV": -0.01, "rev-vdW-DF2_prefactor_over_the_top_at_300_°C_per_s": "1.2e+12", "log10_rate_constant_per_s": {"rev-vdW-DF2": [-6.9, -3.6, -1.3], "r²SCAN+rVV10": [-8.3, -4.7, -2.2], "optB88-vdW": [-6.8, -3.5, -1.2], "RPBE": [-10.0, -6.1, -3.4], "range": [3.2, 2.6, 2.2], "range_without_RPBE": [1.5, 1.2, 1.0]}}, "from_the_gas": {"about": "Of an ideal gas that is trapped at every collision, and then either leaves or takes this step, on 15 sites a nm².", "collisions_per_site_and_s_at_10_Pa": [7900.0, 7200.0, 6600.0], "log10_chance_per_collision": {"rev-vdW-DF2": [-10.0, -8.7, -7.8], "r²SCAN+rVV10": [-10.4, -9.0, -8.1], "optB88-vdW": [-9.0, -7.9, -7.1], "RPBE": [-16.6, -14.2, -12.4], "range": [7.6, 6.3, 5.3], "range_without_RPBE": [1.4, 1.1, 1.0]}}}, "in_rev-vdW-DF2": {"apart": {"SiF4*": "no bond to the slab", "F*": "F to 1 Si", "SiF3*": "Si to 1 Si"}, "along_the_path": {"before": {"eV_against_the_top_on_the_structures_mesh": -0.14, "parting_Si2–F3_Å": 1.66, "bonded": "Si to 1 Si"}, "top": {"eV_against_the_top_on_the_structures_mesh": 0.0, "parting_Si2–F3_Å": 1.79, "bonded": "Si to 1 Si; F to 1 Si"}, "after": {"eV_against_the_top_on_the_structures_mesh": -1.07, "parting_Si2–F3_Å": 3.49, "bonded": "Si to 1 Si; F to 1 Si"}}, "at_the_top": {"bonds_to_the_slab_Å": {"Si2–Si(s)": [2.44], "F3–Si(s)": [2.29]}, "own_bonds_Å": {"F1–Si2": 1.62, "Si2–F3": 1.79, "Si2–F4": 1.6, "Si2–F5": 1.66}, "bader_charge_e": -0.56, "bader_charges_e": {"F1": -0.86, "Si2": 2.85, "F3": -0.85, "F4": -0.84, "F5": -0.85}, "work_function_eV": {"clean": 4.58, "with_it": 5.68}, "largest_move_of_a_slab_atom_Å": 0.24, "wavenumbers_cm-1": "64i 33 55 82 120 140 190 292 337 360 409 451 719 750 886", "structure_Å": "F1 0.00 0.00 2.46; Si2 -0.68 -1.46 2.24; F3 0.89 -2.03 1.59; F4 -0.53 -2.44 3.50; F5 -2.22 -0.93 2.54; Si(s) -1.60 -2.27 0.13; Si(s) 1.97 -1.41 -0.33"}}, "notes": ["SiF4* is taken as it lands from the gas, with no full bond from its Si to the slab. A form with one may be much lower, and may be the one in which it lands on another face."], "run_times": ["a search for a fragment's poses with the learned potential PET-MAD (89 atoms): 255 s on 16 vCPUs (AMD EPYC).", "a search for a step's saddles with the learned potential PET-MAD (89 atoms): 950 s on 16 vCPUs (AMD EPYC).", "rev-vdW-DF2 search for a saddle and its ends in our DFT code, with the learned potential PET-MAD choosing the steps, 2 runs (89 atoms): 429 to 756 s each on 16 vCPUs (AMD EPYC).", "rev-vdW-DF2 relaxation of a slab in our DFT code (84 atoms): 23 s on 16 vCPUs (AMD EPYC).", "rev-vdW-DF2 single point on a slab in our DFT code, with a search for lower electronic states, 3 runs (84 to 89 atoms): 18 to 209 s each on 16 vCPUs (AMD EPYC).", "r²SCAN+rVV10 single point on a slab in our DFT code, with a search for lower electronic states, 2 runs (84 to 89 atoms): 117 to 123 s each on 16 vCPUs (AMD EPYC).", "optB88-vdW single point on a slab in our DFT code, with a search for lower electronic states, 2 runs (84 to 89 atoms): 34 to 44 s each on 16 vCPUs (AMD EPYC).", "RPBE single point on a slab in our DFT code, with a search for lower electronic states, 2 runs (84 to 89 atoms): 23 to 33 s each on 16 vCPUs (AMD EPYC).", "searches for saddles and their ends with a learned potential, and not DFT (89 atoms): 42 s on one shared H100.", "rev-vdW-DF2 force constants of an adsorbate by finite differences in our DFT code (89 atoms): 377 s on 16 vCPUs (AMD EPYC)."]}